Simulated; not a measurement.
{"formula": "SrIrAs", "space_group": "I4_1md", "property": "plasma frequency and Fermi velocity", "method": {"name": "r²SCAN", "program": "The DFT code and BoltzTraP2 26.3.1", "known_error": "In our tests on 28 metals, its plasma frequencies missed the measured ones by 13% in the median and were mostly too high, most of all in the magnets Fe and FeSn, at 1.7 and 2.6 times the measured."}, "notes": ["BoltzTraP2 interpolated the bands from 918 irreducible k-points. The sums over the Fermi surface are at 300 K, without spin–orbit coupling. The plasma frequency is Drude's, unscreened. All electrons are taken to have one mean free path λ, which isn't calculated. Correlations that make electrons heavier are left out."], "values": {"plasma_frequency_eV": 2.48, "rms_fermi_velocity_1e5_m_per_s": 3.19, "resistivity_times_mean_free_path_1e-16_ohm_m2": 31.0, "lowest_plasma_frequency_eV": 2.4, "highest_plasma_frequency_eV": 2.52, "resistivity_times_mean_free_path_along_best_axis_1e-16_ohm_m2": 25.9, "resistivity_times_mean_free_path_along_worst_axis_1e-16_ohm_m2": 50.4}, "structure": {"cell": {"a": 4.395, "c": 14.077}, "sites": [["Sr", "4a", 0, 0, 0], ["Ir", "4a", 0, 0, 0.4117], ["As", "4a", 0, 0, 0.5827]], "relaxed_in": "r²SCAN", "starting_structure": "a calculated one from the Alexandria database"}, "ground_state": {"method": "r²SCAN", "program": "dft", "energy_above_hull_meV_per_atom": 77, "magnetic_order": "none"}, "notes_on_the_results": {"notes": ["The plasma frequency is 2.52 eV in the ab plane and 2.40 along c, with a root mean square of 2.48. On their own k-mesh, these sums have 0.52 states per eV and atom at the Fermi level.", "The resistivity times λ is 25.9 × 10⁻¹⁶ Ω m² in the ab plane and 50.4 along c, with a harmonic mean of 31.0.", "The remaining notes are on the crystal's structure and ground state.", "The crystal lies 77 meV per atom above another structure of this formula, one built by analogy with a form of SrIrP, in space group P2_13."]}, "run_times": {"this_property": ["r²SCAN single point with band energies, 2 runs (6 atoms, 400 k-points): 25 s (bands at 60 k-points) and 46 s (bands at 161 k-points) on 4 vCPUs (Intel Xeon).", "r²SCAN single point with band energies, 5 runs (6 atoms, 400 k-points): from 16 s (bands at 330 k-points) to 37 s (bands at 918 k-points) on 16 vCPUs (Intel Xeon), summing to 2.3 min.", "BoltzTraP2, band interpolation and Boltzmann transport, 4 runs (6 atoms, 3 bands): from 4 s (60 irreducible k-points) to 10 s (918 irreducible k-points) on 4 vCPUs (AMD EPYC), summing to 22 s.", "Together these used 42 vCPU-minutes."]}}